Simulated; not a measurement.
{"formula": "CsAlH", "space_group": "R-3m", "property": "refractive index and optical absorption", "method": {"name": "r²SCAN+rVV10 by independent particles, moved to HSE06's gap, without excitons, local fields, phonons or spin–orbit coupling", "program": "dft", "known_error": "In our tests on 54 crystals with direct gaps over 1.2 eV, it missed the refractive index measured below the gap by 3% on average, while Abbe numbers were about a quarter too high, and absorption near the edge was often only half the measured."}, "notes": ["Coordinates of k are in the reciprocal axes of the conventional cell."], "caution": "Some of these results are doubtful; see the notes after them.", "values": {"refractive_index_at_long_wavelengths": 3.82, "electronic_permittivity": 14.6, "refractive_index_at_589_nm": 2.63, "refractive_index_at_589_nm_by_polarisation": {"across c": 2.72, "along c": 2.62}, "birefringence_at_long_wavelengths": 1.804, "birefringence_at_589_nm": 0.107, "abbe_number": null, "onset_of_direct_absorption_at_1_per_μm_eV": 0.42, "onset_above_band_gap_eV": 0.06, "onset_of_direct_absorption_at_10_per_μm_eV": 1.02, "direct_absorption_at_589_nm_per_μm": 32, "efficiency_of_an_ideal_solar_cell_0.5_μm_thick_by_direct_absorption_percent": 8.0}, "structure": {"cell": {"a": 4.938, "c": 22.882}, "sites": [["Cs", "6c", 0, 0, 0.1044], ["Al", "6c", 0, 0, 0.324], ["H", "6c", 0, 0, 0.2492]], "relaxed_in": "r²SCAN+rVV10", "starting_structure": "a guess, made by putting other elements into a known structure and scaling its cell"}, "ground_state": {"method": "r²SCAN+rVV10", "program": "dft", "energy_above_hull_meV_per_atom": 62, "magnetic_order": "none"}, "notes_on_the_results": {"notes": ["Every transition is moved up by 0.24 eV, which makes the least direct gap 0.42 eV, as in HSE06. The band gap in HSE06 is 0.37 eV, and without phonons nothing is absorbed between the two.", "The transition across r²SCAN+rVV10's least direct gap, at the zone-boundary point k = (0, 0, 1.5), is allowed: its Kane energy 2|p|²/m is 6.91 eV, as a mean over polarisations (10 across c and 0.00 along c). That is summed over the 2 transitions within about 0.03 eV of the lowest.", "Some polarisation reaches 1 per μm at 0.42 eV, and at 1.22 eV all of them do, a spread of 0.79 eV. By axis, it is first reached at 0.42 eV across c and 1.22 eV along c.", "Up to 7 eV, the mean ε₂, smoothed by 0.1 eV, has peaks of 13 at 1.2 eV, 9.7 at 2.3 eV, 6.4 at 4.1 eV and 4.6 at 5.3 eV.", "Light of 589 nm lies above the direct gap, so the index there is the real part of a complex one, which we haven't tested and which can change fast with the wavelength. The mean index doesn't rise from 656 nm to 486, where it is 2.91 and 1.88, so it has no Abbe number.", "Sunlight (AM1.5G) offers 67.3 mA/cm² above the band gap of 0.37 eV, of which a film 500 nm thick on a mirror, with no reflection at its front, absorbs 66.7 by direct transitions. With only the radiative loss of a perfect absorber with that gap, a film's efficiency would be 8.0%. That is as uncertain as the absorption near the edge.", "The shift exceeds the gap that it corrects, so the strength of the absorption near the edge is uncertain.", "The onsets share the error of HSE06's gap. In our tests on 27 semiconductors to which it gave under 1 eV, HSE06 missed the measured gap by 0.2 eV on average.", "The remaining notes are on the crystal's structure and ground state.", "In r²SCAN+rVV10, a gap as narrow as this crystal's is often half the real one, or less."]}, "run_times": {"this_property": ["HSE06 single point with band energies, 2 runs (6 atoms, 108 k-points): 9 s (bands at 2 k-points) and 24 s (bands at 3 k-points) on 16 vCPUs (Intel Xeon).", "r²SCAN+rVV10 single point with independent-particle optics (6 atoms, 196 k-points, 43 bands, k·p interpolation between the k-points): 21 s on 4 vCPUs (Intel Xeon).", "r²SCAN+rVV10 single point with independent-particle optics (6 atoms, 196 k-points, 1 k-point for the optics, 9 empty bands): 14 s on 4 vCPUs (Intel Xeon).", "Together these used 11 vCPU-minutes."]}}